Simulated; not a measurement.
{"material": "amorphous SiO₂/largely crystalline HfO₂ with an oxide layer of 50% Li and 50% Sr", "family": "dipole layers between amorphous silica and largely crystalline hafnia", "design": {"dopant": "Sr", "codopant": "Li", "share": 50}, "added_cations_1e14_per_cm2": {"Li": 3.63, "Sr": 3.63}, "method": "Learned potentials made this structure. NEP89 quenched the two films, and PET-MAD relaxed them, and then, with every mass set to 25 u, melted the middle of the stack at 5000 K, held it at 3200 K for 4.5 ps, cooled it to 1400 K in 9 ps and then to 100 K, and relaxed it. r²SCAN at 500 eV (PAW, Γ point, dipole correction) then relaxed it for up to 12 steps, towards 0.12 eV/Å. Atoms tagged 0 stayed where the potentials put them, and those tagged 2 moved as one body. The undoped stacks' and crystalline oxides' values were calculated beforehand in the DFT code, with the same PAW files. A threshold shift is the vacuum step of a blank, which is the same stack with a layer of HfO₂, less this stack's.", "check_against_measurements": "This method missed its check: for six elements, differences between mean shifts were 0.32 V off, where 0.25 was allowed and predicting no change gives 0.44. That supports a large change's direction, and not its size. The other quantities are unchecked. No measured shift was compared for Li. Measured with Sr alone, in other stacks: the most negative of five caps of unknown dose (Kirsch et al., Applied Physics Letters, 2008), whose shifts were 0.25 to 0.6 V in size (Sivasubramani et al., VLSI Symposium 2007).", "limits": "There is no silicon channel, gate metal or fixed charge, and the layer was put at the interface by hand. The potentials have no explicit long-range electrostatics. PET-MAD's energies favour large dipoles more than r²SCAN's do, so it probably exaggerates differences between layers. The slab's free faces can set its gap. The melt's height is fixed by an assumed volume for each oxide, which the added thickness mostly repeats.", "note": "This is one small glass. Its step scatters from glass to glass by 0.6 to 1.2 V, depending on the layer, so only the mean of many is a prediction. A state's shares are as the DFT code divides it among the atoms, and another division would give other shares.", "zero_of_the_shifts": "The blank only adds HfO₂ to HfO₂, which should shift nothing, yet its vacuum step lies 0.26 ± 0.05 V from that of the stack with no layer, for an unknown cause. So the zero of these shifts is unsure by about that much, and those from the blank were mostly more negative than the measured ones.", "threshold_shift_of_all_cells_V": {"mean": -0.884, "standard_error": 0.082, "cells": 128, "mean_from_the_stack_with_no_layer": -0.619}, "r2SCAN": {"vacuum_step_hafnia_less_silica_eV": -0.642, "slab_gap_eV": 4.459, "highest_filled_state_shares": {"O": 0.95, "Si": 0.0, "Hf": 0.05, "Sr": 0.0, "Li": 0.0}, "lowest_empty_state_shares": {"O": 0.6, "Si": 0.06, "Hf": 0.23, "Sr": 0.07, "Li": 0.04}, "threshold_shift_V": -1.06, "largest_force_left_eV_per_angstrom": 0.3, "dopants": {"Li": {"effective_coordination_number": 3.08, "oxygen_bond_angstrom": 1.947, "share_of_its_oxygens_on_Si": 0.25, "share_of_its_oxygens_on_Hf": 0.75}, "Sr": {"effective_coordination_number": 4.66, "oxygen_bond_angstrom": 2.498, "share_of_its_oxygens_on_Si": 0.35, "share_of_its_oxygens_on_Hf": 0.71}}, "Si_O_Si_bridges": 46, "oxygens_on_one_Si": 5, "O_O_bonds": 0}, "structure_from_the_learned_potentials": {"cell_angstrom": [10.5, 10.5, 28.0], "elements": "O O O O O Si Si Si Si O Si Si O O O O O O O O Si Si O O Si Si O O O O Si O O Si Si O O Si O O Si Si Si Si O Si O O O O O O Si Si O O O Si O O O O O Si O O O O O Si O O Hf O Hf Hf Hf Hf O O O O O O O O O O O Hf O O O O O O O O O O O O O O Hf Hf Hf O O O O O Hf Hf Hf O O O O O Hf Hf Hf Hf Hf Hf O Hf O Hf Hf O O O O O Hf Hf O O Hf O O O Sr Sr O Li O Li O Sr O O Li O Sr Li", "tags": "01101001111001001110010101100011110000111111101110000111000000000011100122111121112121122122212112121221121221212121121212212222112211112122211211111111111111", "positions_angstrom": [[1.5, 6.109, 8.493], [9.791, 1.783, 11.917], [0.802, 7.54, 12.441], [9.453, 1.032, 5.166], [0.22, 6.581, 15.17], [4.208, 8.184, 6.172], [9.647, 2.476, 5.961], [8.88, 6.054, 11.068], [0.802, 8.724, 11.354], [10.014, 9.65, 11.799], [7.276, 4.328, 9.449], [3.072, 6.487, 8.36], [7.533, 4.379, 7.863], [9.36, 4.77, 12.018], [8.498, 3.562, 5.548], [2.8, 2.696, 7.486], [0.596, 3.466, 10.79], [2.623, 2.578, 12.344], [4.581, 10.154, 11.1], [9.347, 2.106, 7.524], [7.524, 4.675, 6.276], [9.465, 3.282, 11.248], [7.769, 8.031, 7.605], [3.124, 3.916, 10.168], [6.704, 9.218, 7.635], [0.242, 7.041, 8.841], [8.633, 7.257, 12.049], [3.265, 4.152, 5.401], [8.193, 6.123, 5.892], [9.105, 8.671, 5.365], [2.081, 2.855, 10.775], [5.298, 1.975, 12.522], [9.145, 0.472, 9.693], [6.689, 1.699, 11.74], [9.963, 10.041, 5.678], [0.976, 9.902, 5.158], [5.645, 8.907, 6.45], [2.952, 1.328, 8.35], [6.335, 1.333, 10.197], [2.21, 1.551, 9.793], [4.395, 4.873, 10.421], [3.548, 9.651, 12.25], [9.146, 0.406, 11.312], [3.854, 1.931, 13.246], [9.798, 6.152, 9.768], [2.338, 2.895, 5.929], [7.603, 2.962, 12.122], [3.84, 6.372, 9.815], [7.436, 5.649, 10.412], [3.351, 7.867, 7.525], [0.69, 3.065, 5.797], [9.98, 10.101, 7.3], [4.397, 5.188, 6.039], [5.35, 0.106, 9.768], [5.99, 9.267, 9.106], [4.605, 5.267, 11.951], [5.934, 4.643, 5.836], [2.359, 10.478, 5.774], [3.961, 5.355, 7.608], [3.424, 9.337, 5.352], [2.252, 0.192, 7.406], [2.692, 1.472, 5.179], [4.458, 0.77, 8.614], [8.807, 7.499, 6.498], [10.143, 7.243, 7.361], [4.354, 6.725, 5.424], [0.674, 8.31, 9.767], [8.546, 3.374, 9.884], [5.671, 4.109, 9.708], [9.003, 0.622, 8.082], [7.481, 0.161, 7.652], [2.109, 9.652, 11.494], [3.851, 5.0, 22.413], [5.001, 3.249, 22.838], [7.845, 8.682, 18.748], [5.36, 3.625, 16.07], [0.366, 6.732, 17.22], [9.685, 7.625, 13.814], [10.251, 3.259, 22.842], [6.575, 10.226, 19.225], [1.43, 6.692, 19.069], [1.391, 3.411, 19.091], [2.559, 3.257, 22.788], [9.451, 5.345, 17.685], [5.321, 5.0, 21.024], [10.089, 3.513, 15.453], [8.723, 0.064, 17.947], [5.32, 8.502, 21.021], [10.247, 10.258, 22.836], [7.176, 8.778, 15.169], [7.806, 10.256, 22.787], [7.848, 8.506, 20.83], [5.322, 1.504, 21.019], [8.8, 2.927, 18.187], [2.556, 10.254, 22.784], [6.96, 3.672, 14.905], [3.923, 8.243, 12.836], [2.6, 1.509, 20.829], [3.735, 10.092, 18.144], [2.598, 8.508, 20.824], [0.682, 1.386, 16.983], [4.998, 10.253, 22.834], [4.996, 6.751, 22.836], [6.563, 3.319, 19.271], [5.397, 6.728, 16.861], [1.186, 10.259, 21.311], [7.292, 1.541, 18.538], [7.849, 5.005, 20.832], [10.247, 6.755, 22.838], [1.525, 4.956, 16.963], [7.804, 6.759, 22.787], [6.636, 0.08, 14.851], [6.44, 3.253, 21.312], [0.15, 10.079, 17.552], [1.19, 3.259, 21.313], [5.168, 8.176, 15.452], [6.932, 6.762, 19.169], [7.851, 1.508, 20.831], [1.222, 10.098, 19.186], [7.808, 3.256, 22.789], [2.712, 4.91, 18.648], [3.849, 8.502, 22.41], [9.099, 8.506, 22.415], [7.767, 4.87, 18.716], [6.436, 6.752, 21.312], [9.102, 5.005, 22.416], [2.555, 6.758, 22.78], [3.854, 1.502, 22.412], [1.505, 8.555, 17.011], [0.084, 3.286, 17.365], [6.437, 10.254, 21.312], [0.07, 8.508, 21.025], [3.894, 6.897, 18.159], [4.12, 3.977, 17.722], [6.098, 1.89, 16.996], [3.515, 0.328, 13.431], [9.103, 1.508, 22.416], [2.751, 8.57, 18.678], [0.072, 1.511, 21.025], [2.6, 5.002, 20.827], [1.184, 6.756, 21.309], [7.679, 0.379, 12.07], [3.944, 2.614, 14.718], [0.07, 5.007, 21.023], [1.528, 4.537, 14.503], [8.365, 1.768, 14.547], [6.974, 8.198, 17.058], [3.81, 6.952, 11.622], [9.205, 9.25, 14.817], [4.222, 7.187, 14.269], [7.869, 6.925, 14.502], [6.701, 5.169, 13.088], [9.644, 8.169, 18.021], [6.644, 5.098, 17.074], [8.379, 4.828, 15.706], [4.656, 5.541, 15.387], [4.494, 0.134, 15.946], [2.746, 1.115, 18.967]]}, "structure_after_r2SCAN": {"cell_angstrom": [10.5, 10.5, 28.0], "elements": "O O O O O Si Si Si Si O Si Si O O O O O O O O Si Si O O Si Si O O O O Si O O Si Si O O Si O O Si Si Si Si O Si O O O O O O Si Si O O O Si O O O O O Si O O O O O Si O O Hf O Hf Hf Hf Hf O O O O O O O O O O O Hf O O O O O O O O O O O O O O Hf Hf Hf O O O O O Hf Hf Hf O O O O O Hf Hf Hf Hf Hf Hf O Hf O Hf Hf O O O O O Hf Hf O O Hf O O O Sr Sr O Li O Li O Sr O O Li O Sr Li", "tags": "01101001111001001110010101100011110000111111101110000111000000000011100122111121112121122122212112121221121221212121121212212222112211112122211211111111111111", "positions_angstrom": [[1.5, 6.109, 8.493], [9.725, 1.746, 11.925], [0.731, 7.536, 12.666], [9.453, 1.032, 5.166], [-0.356, 6.126, 15.017], [4.208, 8.184, 6.172], [9.647, 2.476, 5.961], [8.817, 5.992, 10.979], [0.701, 8.578, 11.437], [10.044, 9.672, 11.872], [7.191, 4.29, 9.433], [3.072, 6.487, 8.36], [7.533, 4.379, 7.863], [9.231, 4.732, 12.012], [8.498, 3.562, 5.548], [2.8, 2.696, 7.486], [0.497, 3.43, 10.835], [2.532, 2.442, 12.297], [4.522, 10.074, 11.013], [9.347, 2.106, 7.524], [7.524, 4.675, 6.276], [9.322, 3.223, 11.263], [7.769, 8.031, 7.605], [3.023, 3.954, 10.241], [6.704, 9.218, 7.635], [0.165, 6.92, 8.854], [8.811, 7.336, 11.778], [3.265, 4.152, 5.401], [8.193, 6.123, 5.892], [9.105, 8.671, 5.365], [1.989, 2.835, 10.766], [5.204, 1.844, 12.485], [9.136, 0.434, 9.694], [6.635, 1.582, 11.75], [9.963, 10.041, 5.678], [0.976, 9.902, 5.158], [5.645, 8.907, 6.45], [2.952, 1.328, 8.35], [6.335, 1.246, 10.195], [2.173, 1.557, 9.761], [4.343, 4.864, 10.417], [3.524, 9.427, 12.119], [9.131, 0.359, 11.316], [3.726, 1.694, 13.156], [9.717, 5.907, 9.644], [2.338, 2.895, 5.929], [7.542, 2.864, 12.056], [3.875, 6.377, 9.792], [7.335, 5.624, 10.392], [3.351, 7.867, 7.525], [0.69, 3.065, 5.797], [9.98, 10.101, 7.3], [4.397, 5.188, 6.039], [5.334, 0.058, 9.741], [5.98, 9.218, 9.093], [4.698, 5.294, 11.896], [5.934, 4.643, 5.836], [2.359, 10.478, 5.774], [3.961, 5.355, 7.608], [3.424, 9.337, 5.352], [2.252, 0.192, 7.406], [2.692, 1.472, 5.179], [4.458, 0.77, 8.614], [8.807, 7.499, 6.498], [10.143, 7.243, 7.361], [4.354, 6.725, 5.424], [0.46, 8.137, 9.875], [8.455, 3.326, 9.867], [5.582, 4.053, 9.654], [9.003, 0.622, 8.082], [7.481, 0.161, 7.652], [2.1, 9.364, 11.367], [3.41, 4.492, 22.197], [4.56, 2.741, 22.621], [7.379, 8.144, 18.536], [5.137, 3.14, 15.935], [-0.066, 6.236, 17.068], [9.46, 7.5, 13.777], [9.81, 2.751, 22.625], [6.116, 9.695, 19.011], [1.001, 6.192, 18.886], [1.102, 2.894, 18.819], [2.118, 2.749, 22.572], [9.148, 4.762, 17.614], [4.88, 4.493, 20.808], [9.764, 3.077, 15.302], [8.206, -0.484, 17.684], [4.879, 7.994, 20.805], [9.806, 9.75, 22.62], [6.661, 8.317, 15.02], [7.364, 9.748, 22.571], [7.406, 7.998, 20.614], [4.881, 0.996, 20.802], [8.372, 2.38, 17.88], [2.115, 9.746, 22.568], [6.757, 3.017, 14.839], [4.117, 8.074, 12.648], [2.159, 1.001, 20.613], [3.222, 9.704, 17.943], [2.157, 8.0, 20.608], [0.135, 0.854, 16.712], [4.557, 9.745, 22.618], [4.554, 6.243, 22.62], [6.169, 2.825, 19.058], [4.975, 6.144, 16.725], [0.745, 9.751, 21.095], [6.864, 1.009, 18.368], [7.408, 4.497, 20.616], [9.806, 6.247, 22.621], [1.188, 4.534, 16.742], [7.363, 6.251, 22.571], [6.285, -0.352, 14.722], [5.998, 2.745, 21.096], [-0.392, 9.514, 17.204], [0.748, 2.751, 21.097], [4.727, 7.717, 15.382], [6.439, 6.221, 18.973], [7.41, 1.0, 20.614], [0.689, 9.598, 18.928], [7.367, 2.748, 22.572], [2.347, 4.553, 18.433], [3.407, 7.994, 22.194], [8.658, 7.998, 22.199], [7.39, 4.353, 18.533], [5.994, 6.245, 21.096], [8.661, 4.497, 22.2], [2.113, 6.25, 22.564], [3.413, 0.994, 22.196], [1.044, 8.031, 16.774], [-0.265, 2.792, 17.212], [5.996, 9.746, 21.095], [-0.371, 8.0, 20.809], [3.423, 6.52, 17.971], [3.96, 3.988, 17.48], [5.591, 1.371, 16.898], [3.378, 0.1, 13.282], [8.661, 1.0, 22.2], [2.265, 8.168, 18.458], [-0.369, 1.004, 20.809], [2.158, 4.495, 20.611], [0.743, 6.249, 21.092], [7.652, 0.283, 12.08], [3.718, 2.24, 14.671], [-0.371, 4.499, 20.807], [1.009, 4.214, 14.244], [8.238, 1.104, 14.683], [6.654, 7.496, 16.834], [4.797, 7.135, 11.305], [8.99, 8.934, 15.099], [4.063, 6.701, 13.91], [7.512, 6.89, 13.939], [6.551, 4.769, 13.209], [9.21, 7.629, 17.915], [6.454, 4.641, 16.815], [8.109, 4.053, 15.735], [4.574, 5.07, 15.058], [4.061, -0.296, 15.786], [2.099, 0.64, 18.73]]}, "run_times": ["melt and quench of 2 cells with the learned potential PET-MAD, 64 runs (158 atoms): 2,682 to 5,552 s each on 4 vCPUs (AMD EPYC, Intel Xeon).", "r²SCAN relaxation, 128 runs (158 atoms): 75 to 1,528 s each on 16 vCPUs (AMD EPYC, Intel Xeon).", "HSE06 single point, 4 runs (158 atoms): 374 to 922 s each on 16 vCPUs (AMD EPYC, Intel Xeon)."]}